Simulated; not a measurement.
{"formula": "NbCrCo", "space_group": "Imma", "property": "relaxed structure and formation energy", "method": {"name": "r²SCAN", "program": "dft", "known_error": "On magnetic metals in our tests, it missed measured formation enthalpies by 0.08 eV per atom and volumes by 2% on average. Its competing phases and elements may have used any of our builds. Put on one zero, their energies agreed within 0.13 meV per atom in nine of ten, but about one magnetic run in fifty ended in another state."}, "notes": ["A learned potential took the relaxation's first steps, and DFT finished it. No distortion of lower symmetry was looked for, except any that an order of spins or orbitals brings, so the crystal may be unstable against one.", "The hull is built from a list of measured and predicted phases of these elements, in the same method. Most of those were relaxed by a learned potential and then loosely by DFT, which in a few left the potential's cell as it was.", "In our tests the cohesive energies of 22 transition metals missed by 0.4 eV per atom on average, and a compound carries its elements' errors in proportion.", "The states at the Fermi level are averaged over about 0.1 eV.", "The formation energy is relative to bcc Nb, antiferromagnetic bcc Cr and ferromagnetic fcc Co (lower in r²SCAN than its usual form).", "Our list of phases has no other structure of this formula, so none was compared.", "r²SCAN puts the magnetic metals Cr, Fe and Co too low in energy beside many of their compounds, so one that has been made can seem unstable, most of all where that element is among its competing phases. In our tests, the formation energies of CoSb, Co₂P, Zr₂Co, HfCo₂, FeGe, FeSi and Cr₃Si lay about 0.1 to 0.2 eV per atom above measured ones, but those of Pt's alloys with Cr or Fe (CrPt₃, FePt, FePt₃ and Fe₃Pt) lay about as far below.", "r²SCAN can give a metal moments that are too large, or that the real one lacks, and can choose the wrong order."], "caution": "Some of these results are doubtful; see the notes after them.", "structure": {"cell": {"a": 4.684, "b": 4.977, "c": 6.899}, "sites": [["Nb", "4e", 0, 0.25, 0.6212], ["Cr", "4c", 0.25, 0.25, 0.25], ["Co", "4a", 0, 0, 0]], "relaxed_in": "r²SCAN", "before_relaxation": {"source": "a calculated one from the Alexandria database", "space_group": "Imma", "cell": {"a": 4.712, "b": 4.942, "c": 6.871}, "sites": [["Nb", "4e", 0, 0.25, 0.6223], ["Cr", "4c", 0.25, 0.25, 0.25], ["Co", "4a", 0, 0, 0]]}}, "values": {"formation_energy_eV_per_atom": 0.035, "energy_above_hull_meV_per_atom": 120, "cohesive_energy_eV_per_atom": 4.85, "band_gap_eV": 0.0, "states_at_fermi_level_per_eV_per_atom": 0.98, "unenhanced_sommerfeld_coefficient_mJ_per_K2_per_mol_of_atoms": 2.3, "density_g_per_cm3": 8.42, "volume_Å3_per_atom": 13.41, "magnetic_order": "antiferromagnetic", "kind_of_order_is_decided_in_this_method": true, "net_moment_μB_per_formula_unit": 0.0, "dimensions_of_bonding": 3, "is_polar": false, "nearest_neighbours_Å": {"Cr–Cr": 2.34, "Cr–Co": 2.43, "Nb–Co": 2.78}, "neighbours": {"Nb": "6 Co (4 at 2.78 and 2 at 2.89 Å), 6 Cr (2 at 2.82 and 4 at 2.89 Å) and 4 Nb (2 at 2.94 and 2 at 3.00 Å)", "Cr": "2 Cr at 2.34 Å, 4 Co at 2.43 Å and 6 Nb (2 at 2.82 and 4 at 2.89 Å) [icosahedron]", "Co": "4 Cr at 2.43 Å, 2 Co at 2.49 Å and 6 Nb (4 at 2.78 and 2 at 2.89 Å) [icosahedron]"}, "lowest_mixture_of_other_formulas": [{"formula": "NbCo", "space_group": "Pm-3m", "share_of_atoms": 0.667, "formation_energy_eV_per_atom": -0.127, "structure_is_from": "the Materials Project"}, {"formula": "Cr", "share_of_atoms": 0.333}], "energy_above_that_mixture_meV_per_atom": 120}, "notes_on_the_results": {"notes": ["In its magnetic order, a distortion strains the crystal by up to 0.3%, which is averaged out in the structure that is given."]}, "run_times": {"relaxation_and_ground_state": ["The learned potential PET-OMat, first guess at the structure, which DFT may not use (6 atoms): 9 s on 4 vCPUs (AMD EPYC).", "r²SCAN single point, 20 runs: from 8 s (6 atoms, 5×5×5 k-mesh, spin-polarised) to 86 s (12 atoms, 192 k-points, spin-polarised, light settings) on 4 vCPUs, summing to 9.8 min.", "r²SCAN single point, 6 runs (spin-polarised): from 8 s (6 atoms, 7×7×7 k-mesh, light settings) to 29 s (6 atoms, 1,100 k-points) on 16 vCPUs, summing to 1.7 min.", "r²SCAN relaxation, 7 runs (spin-polarised): from 11 s (6 atoms, 8×8×8 k-mesh, 6 steps) to 77 s (12 atoms, 240 k-points, 14 steps) on 16 vCPUs, summing to 3.1 min.", "r²SCAN single point (12 atoms, 256 k-points, spin-polarised, light settings): 1.8 min on 16 vCPUs (Intel Xeon).", "r²SCAN single point, 2 runs (6 atoms, spin-polarised, light settings): 38 s (7×7×7 k-mesh) and 41 s (384 k-points) on 4 vCPUs (Intel Xeon).", "r²SCAN single point with band energies, 2 runs (6 atoms, 1,100 k-points, bands at 654 k-points, spin-polarised): 28 to 52 s each on 16 vCPUs.", "Together these used 2.9 vCPU-hours."]}}